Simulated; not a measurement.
{"formula": "NiPdGaF6", "space_group": "C2/c", "property": "band gap and magnetic moments under pressure", "method": {"name": "r²SCAN+U (U = 2.4 eV on Ni), from cells of slightly less and more volume with the shape and atoms relaxed, at 0 K", "program": "dft", "known_error": "In our tests of r²SCAN on nine mostly stiff crystals without moments, the gap's dE/d ln V was on average 1.0 eV from the measured one and its dE/dP 7 meV per GPa, though a soft crystal's error per GPa can be many times that, and those tests say nothing of a magnet's slopes."}, "notes": ["The remaining notes are on the crystal's structure and ground state.", "r²SCAN+U can choose the wrong magnetic order, or give one to a crystal that really has none."], "caution": "Some of these results are doubtful; see the notes after them.", "values": {"gap_slope_with_pressure_meV_per_GPa": -23.6, "gap_slope_with_log_volume_eV": 1.13, "least_direct_gap_slope_with_log_volume_eV": 0.94, "log_moment_slope_with_log_volume": 0.06, "hydrostatic_bulk_modulus_GPa": 48.1}, "structure": {"cell": {"a": 5.18, "b": 9.058, "c": 10.263, "beta": 94.54}, "sites": [["Ni", "4e", 0, 0.3722, 0.25], ["Pd", "4a", 0, 0, 0], ["Ga", "4e", 0, 0.7057, 0.25], ["F", "8f", 0.1499, 0.4538, 0.8523], ["F", "8f", 0.1867, 0.1472, 0.8552], ["F", "8f", 0.2151, 0.2221, 0.3497]], "relaxed_in": "r²SCAN+U (U = 2.4 eV on Ni)", "starting_structure": "a calculated one from the Alexandria database"}, "ground_state": {"method": "r²SCAN+U", "program": "dft", "energy_above_hull_meV_per_atom": 139, "band_gap_eV": 1.16, "magnetic_order": "antiferromagnetic", "kind_of_order_is_decided_in_this_method": false}, "notes_on_the_results": {"notes": ["With 2% less and more volume (steps of 0.02 in ln V), and the shape and atoms relaxed, in the same magnetic order, the pressure changes by +1.01 and −0.92 GPa, which is a bulk modulus of 48.1 GPa. Each 1% of volume changes a by 0.04%, b by 0.14% and c by 0.85%, and the angles too.", "The r²SCAN+U gap changes by −25 meV when squeezed and by +20 meV when stretched, so dE/d ln V is 1.13 eV and dE/dP is −23.6 meV per GPa.", "The least direct gap changes by −21 meV when squeezed and by +16 meV when stretched, so its dE/d ln V is 0.94 eV and its dE/dP is −19.6 meV per GPa.", "The integral of the spin density's size, which is 0.34 μB per atom, changes by −0.13% when squeezed and by +0.12% when stretched, so d ln m/d ln V is 0.06.", "A slope of under 1 eV in the volume is within the method's error, so even its sign is unsure.", "The remaining notes are on the crystal's structure and ground state.", "The crystal's relaxation began in space group P-31c with 18 atoms in the primitive cell, and didn't keep that symmetry.", "The magnetic order is undecided, since the lowest states are too close to rank with confidence.", "The gap depends on the order: in r²SCAN+U and on the same k-points, another state, with a net moment of 1.0 μB per formula unit, has a gap that is 0.08 eV narrower.", "The crystal has moments on Pd, which has no U, and in our tests on such compounds the gap in r²SCAN+U was typically a third of HSE06's."]}, "run_times": {"this_property": ["r²SCAN+U relaxation in a fixed cell, 9 runs (36 atoms, 84 k-points, spin-polarised): from 37 s (1 step) to 82 s (5 steps) on 16 vCPUs (AMD EPYC), summing to 9.3 min.", "r²SCAN+U single point with band energies, 3 runs (36 atoms, 84 k-points, bands at 57 k-points, spin-polarised): 46 to 50 s each on 16 vCPUs (AMD EPYC), summing to 2.4 min.", "Together these used 3.1 vCPU-hours."]}}